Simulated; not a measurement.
{"formula": "K3Cr4O12(PO4)", "space_group": "Cc", "property": "electric field gradients and quadrupole couplings", "method": {"name": "r²SCAN", "program": "dft", "known_error": "In our tests on 74 crystals, 83 quadrupole couplings of various elements lay typically 10% from the measured ones, and within 25% four times in five, though small ones can be far off."}, "notes": ["The gradients are for atoms at rest. Vzz is the tensor's principal value of largest size. A coupling is the size of eQVzz/h, for the isotope's tabulated quadrupole moment Q (Stone, IAEA, INDC(NDS)-0833, 2021). A site's number counts its element's sites in the structure's order.", "The remaining notes are on the crystal's structure and ground state.", "In a chromate or an alkali metal's vanadate, the gap in r²SCAN can be too wide, as four were by 15 to 23% in our tests."], "caution": "Some of these results are doubtful; see the notes after them.", "values": {"sites": {"K1": {"Vzz_1e21_V_per_m2": 0.77, "asymmetry": 0.66, "Vzz_axis": "at 62° to its shortest bond (to O)", "isotope": "39K", "quadrupole_coupling_size_MHz": 1.12, "highest_NQR_line_MHz": 0.6}, "K2": {"Vzz_1e21_V_per_m2": 1.74, "asymmetry": 0.16, "Vzz_axis": "at 65° to its shortest bond (to O)", "isotope": "39K", "quadrupole_coupling_size_MHz": 2.54, "highest_NQR_line_MHz": 1.27}, "K3": {"Vzz_1e21_V_per_m2": 1.28, "asymmetry": 0.52, "Vzz_axis": "at 68° to its shortest bond (to O)", "isotope": "39K", "quadrupole_coupling_size_MHz": 1.86, "highest_NQR_line_MHz": 0.972}, "Cr1": {"Vzz_1e21_V_per_m2": 5.37, "asymmetry": 0.28, "isotope": "53Cr", "quadrupole_coupling_size_MHz": 19.5, "highest_NQR_line_MHz": 9.87}, "Cr2": {"Vzz_1e21_V_per_m2": 5.89, "asymmetry": 0.01, "isotope": "53Cr", "quadrupole_coupling_size_MHz": 21.4, "highest_NQR_line_MHz": 10.7}, "Cr3": {"Vzz_1e21_V_per_m2": 4.5, "asymmetry": 0.06, "isotope": "53Cr", "quadrupole_coupling_size_MHz": 16.3, "highest_NQR_line_MHz": 8.16}, "Cr4": {"Vzz_1e21_V_per_m2": 5.75, "asymmetry": 0.09, "isotope": "53Cr", "quadrupole_coupling_size_MHz": 20.8, "highest_NQR_line_MHz": 10.4}, "P": {"Vzz_1e21_V_per_m2": 0.21, "asymmetry": 0.34}, "O1": {"Vzz_1e21_V_per_m2": 10.9, "asymmetry": 0.18, "isotope": "17O", "quadrupole_coupling_size_MHz": 6.78, "highest_NQR_line_MHz": 2.02}, "O2": {"Vzz_1e21_V_per_m2": 10.3, "asymmetry": 0.37, "isotope": "17O", "quadrupole_coupling_size_MHz": 6.37, "highest_NQR_line_MHz": 1.86}, "O3": {"Vzz_1e21_V_per_m2": -5.6, "asymmetry": 0.7, "isotope": "17O", "quadrupole_coupling_size_MHz": 3.47, "highest_NQR_line_MHz": 0.963}, "O4": {"Vzz_1e21_V_per_m2": -5.5, "asymmetry": 0.66, "isotope": "17O", "quadrupole_coupling_size_MHz": 3.4, "highest_NQR_line_MHz": 0.953}, "O5": {"Vzz_1e21_V_per_m2": -5.58, "asymmetry": 0.75, "isotope": "17O", "quadrupole_coupling_size_MHz": 3.46, "highest_NQR_line_MHz": 0.953}, "O6": {"Vzz_1e21_V_per_m2": -5.72, "asymmetry": 0.78, "isotope": "17O", "quadrupole_coupling_size_MHz": 3.54, "highest_NQR_line_MHz": 0.971}, "O7": {"Vzz_1e21_V_per_m2": -6.03, "asymmetry": 0.9, "isotope": "17O", "quadrupole_coupling_size_MHz": 3.74, "highest_NQR_line_MHz": 1.0}, "O8": {"Vzz_1e21_V_per_m2": -5.62, "asymmetry": 0.66, "isotope": "17O", "quadrupole_coupling_size_MHz": 3.48, "highest_NQR_line_MHz": 0.974}, "O9": {"Vzz_1e21_V_per_m2": -5.8, "asymmetry": 0.72, "isotope": "17O", "quadrupole_coupling_size_MHz": 3.59, "highest_NQR_line_MHz": 0.995}, "O10": {"Vzz_1e21_V_per_m2": -5.72, "asymmetry": 0.86, "isotope": "17O", "quadrupole_coupling_size_MHz": 3.54, "highest_NQR_line_MHz": 0.958}, "O11": {"Vzz_1e21_V_per_m2": -5.56, "asymmetry": 0.67, "isotope": "17O", "quadrupole_coupling_size_MHz": 3.44, "highest_NQR_line_MHz": 0.962}, "O12": {"Vzz_1e21_V_per_m2": -5.11, "asymmetry": 0.71, "isotope": "17O", "quadrupole_coupling_size_MHz": 3.16, "highest_NQR_line_MHz": 0.879}, "O13": {"Vzz_1e21_V_per_m2": -5.82, "asymmetry": 0.72, "isotope": "17O", "quadrupole_coupling_size_MHz": 3.6, "highest_NQR_line_MHz": 0.998}, "O14": {"Vzz_1e21_V_per_m2": 10.5, "asymmetry": 0.3, "isotope": "17O", "quadrupole_coupling_size_MHz": 6.48, "highest_NQR_line_MHz": 1.91}, "O15": {"Vzz_1e21_V_per_m2": -6.0, "asymmetry": 0.9, "isotope": "17O", "quadrupole_coupling_size_MHz": 3.71, "highest_NQR_line_MHz": 0.999}, "O16": {"Vzz_1e21_V_per_m2": 11.8, "asymmetry": 0.05, "isotope": "17O", "quadrupole_coupling_size_MHz": 7.33, "highest_NQR_line_MHz": 2.2}}}, "structure": {"cell": {"a": 9.48, "b": 11.595, "c": 14.807, "beta": 106.48}, "sites": [["K", "4a", 0, 0.0165, 0], ["K", "4a", 0.0422, 0.4658, 0.0037], ["K", "4a", 0.4853, 0.2323, 0.2293], ["Cr", "4a", 0.1575, 0.4452, 0.2892], ["Cr", "4a", 0.1746, 0.0673, 0.2834], ["Cr", "4a", 0.2692, 0.2324, 0.9869], ["Cr", "4a", 0.2806, 0.2593, 0.6084], ["P", "4a", 0.4477, 0.259, 0.8251], ["O", "4a", 0.0114, 0.3598, 0.3151], ["O", "4a", 0.0675, 0.1471, 0.3499], ["O", "4a", 0.0918, 0.5157, 0.1938], ["O", "4a", 0.097, 0.234, 0.9341], ["O", "4a", 0.1255, 0.1942, 0.5829], ["O", "4a", 0.141, 0.0665, 0.7911], ["O", "4a", 0.1232, 0.11, 0.1768], ["O", "4a", 0.2157, 0.467, 0.8753], ["O", "4a", 0.2682, 0.3776, 0.5508], ["O", "4a", 0.2864, 0.3616, 0.2817], ["O", "4a", 0.3064, 0.3337, 0.0634], ["O", "4a", 0.3137, 0.1104, 0.0371], ["O", "4a", 0.3458, 0.0925, 0.3301], ["O", "4a", 0.3279, 0.2918, 0.7351], ["O", "4a", 0.4042, 0.1792, 0.5888], ["O", "4a", 0.3805, 0.2544, 0.9067]], "relaxed_in": "r²SCAN", "starting_structure": "a calculated one from the Materials Project"}, "ground_state": {"method": "r²SCAN", "program": "dft", "energy_above_hull_meV_per_atom": 18, "magnetic_order": "none"}, "notes_on_the_results": {"notes": ["Where the asymmetry is near 1, Vzz's sign and axis say little.", "The remaining notes are on the crystal's structure and ground state.", "The crystal's relaxation moved far from the starting structure."]}, "run_times": {"this_property": ["r²SCAN single point with electric field gradients (48 atoms, 48 k-points): 61 s on 16 vCPUs (AMD EPYC)."]}}